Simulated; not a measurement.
{"formula": "BaAu2SiSe3S", "space_group": "P1", "property": "Seebeck coefficient against doping and temperature", "of": {"carriers": "holes"}, "method": {"name": "Boltzmann equation at a constant relaxation time, on HSE06's bands with spin–orbit coupling, as our own script fitted them to its levels and r²SCAN's", "program": "The DFT code and BoltzTraP2 26.3.1", "known_error": "In our tests on 16 doped crystals with gaps under 1 eV in r²SCAN, it missed 66 measured coefficients by 20 μV/K in the median, and nine in ten by under 70."}, "notes": ["BoltzTraP2 interpolated the bands from 408 k-points that symmetry leaves distinct, and misses further points near the edges by about 1 meV.", "Each mass is that of one parabolic band with as many holes and the same conductivity or Seebeck coefficient.", "The values without an axis are for grains of all orientations side by side. In so low a symmetry the axes are the conductivity's principal ones, which are found anew at each doping and temperature.", "While one sign of carrier conducts, the coefficient depends on how the relaxation time changes with energy, and not on its length. The second set of values has scattering in proportion to the density of states, which in doped crystals missed measurements by more, nearly always falling short, and sometimes had the wrong sign.", "The highest power factor is sought among the dopings of 10¹⁷ to 10²¹ per cm³ that give the coefficient the carriers' own sign, and leave the Fermi level within 0.5 eV of the gap.", "Doping only moves the Fermi level in the static crystal's bands, which is crude at 10²¹ per cm³. Phonon drag and polarons are left out, and whether the crystal can be so doped or so heated isn't calculated."], "caution": "Some of these results are doubtful; see the notes after them.", "values": {"net_doping_per_cm3": [1e+18, 1e+19, 1e+20, 1e+21], "seebeck_coefficient_microvolt_per_K": {"300 K": [404, 211, 66, null], "600 K": [490, 294, 119, null], "900 K": [541, 344, 160, null]}, "seebeck_coefficient_with_scattering_by_density_of_states_microvolt_per_K": {"300 K": [359, 171, 40, null], "600 K": [442, 247, 80, null], "900 K": [490, 293, 112, null]}, "seebeck_coefficient_by_axis_microvolt_per_K": {"best conducting": {"300 K": [404, 211, 65, null], "600 K": [489, 293, 117, null], "900 K": [539, 342, 157, null]}, "second": {"300 K": [400, 208, 63, null], "600 K": [486, 290, 115, null], "900 K": [536, 340, 156, null]}, "third": {"300 K": [414, 222, 76, null], "600 K": [507, 311, 136, null], "900 K": [564, 367, 182, null]}}, "conductivity_over_relaxation_time_1e18_per_ohm_m_s": {"300 K": [0.065, 0.65, 6.2, null], "600 K": [0.063, 0.63, 5.9, null], "900 K": [0.059, 0.59, 5.6, null]}, "conductivity_over_relaxation_time_by_axis_1e18_per_ohm_m_s": {"best conducting": {"300 K": [0.11, 1.1, 10, null], "600 K": [0.1, 1.0, 9.5, null], "900 K": [0.096, 0.95, 8.9, null]}, "second": {"300 K": [0.067, 0.66, 6.0, null], "600 K": [0.063, 0.62, 5.7, null], "900 K": [0.058, 0.58, 5.4, null]}, "third": {"300 K": [0.022, 0.22, 2.5, null], "600 K": [0.024, 0.24, 2.5, null], "900 K": [0.024, 0.24, 2.5, null]}}, "undoped_seebeck_coefficient_microvolt_per_K": {"900 K": -156}, "undoped_seebeck_coefficient_with_scattering_by_density_of_states_microvolt_per_K": {"900 K": -412}, "undoped_seebeck_coefficient_by_axis_microvolt_per_K": {"best conducting": {"900 K": 75}, "second": {"900 K": -530}, "third": {"900 K": -102}}, "undoped_conductivity_over_relaxation_time_1e18_per_ohm_m_s": {"900 K": 0.00057}, "undoped_conductivity_over_relaxation_time_by_axis_1e18_per_ohm_m_s": {"best conducting": {"900 K": 0.00072}, "second": {"900 K": 0.00051}, "third": {"900 K": 0.00049}}, "undoped_carriers_of_each_sign_per_cm3": {"900 K": 4000000000000000.0}, "fermi_level_below_the_valence_band_top_eV": {"300 K": [-0.06, 0.01, 0.15, null], "600 K": [-0.17, -0.04, 0.14, null], "900 K": [-0.3, -0.12, 0.11, null]}, "conductivity_mass_in_electron_masses": {"300 K": [0.44, 0.43, 0.46, null], "600 K": [0.45, 0.45, 0.48, null], "900 K": [0.47, 0.48, 0.5, null]}, "seebeck_mass_in_electron_masses": {"300 K": [0.5, 0.49, 0.48, null], "600 K": [0.49, 0.49, 0.48, null], "900 K": [0.48, 0.48, 0.48, null]}, "highest_power_factor_over_relaxation_time_1e10_W_per_m_K2_s": {"300 K": 3.3, "600 K": 8.6, "900 K": 14}, "doping_at_that_power_factor_per_cm3": {"300 K": 3e+19, "600 K": 7e+19, "900 K": 1e+20}, "seebeck_coefficient_at_that_power_factor_microvolt_per_K": {"300 K": 138, "600 K": 145, "900 K": 149}, "gap_of_these_bands_eV": 1.41}, "structure": {"cell": {"a": 6.518, "b": 6.527, "c": 6.517, "alpha": 74.21, "beta": 60.23, "gamma": 60.78}, "sites": [["Ba", "1a", 0, 0, 0], ["Au", "1a", 0.1731, 0.3166, 0.3244], ["Au", "1a", 0.8344, 0.6671, 0.6837], ["Si", "1a", 0.4877, 0.5002, 0.5113], ["Se", "1a", 0.4648, 0.5118, 0.1677], ["Se", "1a", 0.5375, 0.8301, 0.4942], ["Se", "1a", 0.8411, 0.1634, 0.5232], ["S", "1a", 0.1521, 0.4924, 0.8264]], "relaxed_in": "r²SCAN+rVV10", "starting_structure": "a calculated one from the Open Quantum Materials Database"}, "ground_state": {"method": "r²SCAN+rVV10", "program": "dft", "energy_above_hull_meV_per_atom": 46, "magnetic_order": "none"}, "notes_on_the_results": {"notes": ["The bands are r²SCAN's, corrected by a fit to HSE06's own levels at 44 k-points. Near the edges the fit misses a point that is left out of it by about 6 meV, on average.", "The bands have a gap of 1.41 eV, against a gap of 0.98 eV in r²SCAN with spin–orbit coupling.", "Within 0.3 eV of their top, the valence bands have maxima at the zone-boundary point k = (0, 0.5, 0.5) (one valley). Here k is in the reciprocal axes of the conventional cell. Valleys with a barrier of under 15 meV between them count as one.", "The undoped values hang on the gap, and the coefficient above all on the assumption that electrons and holes have the same relaxation time. At 900 K they hold only for a perfect crystal, since a real one's defects can outnumber so few carriers. At 300 and 600 K the gap is too wide for the sums to give them.", "A null Seebeck coefficient at one doping is where the Fermi level would lie over 0.5 eV beyond the gap, which wasn't calculated.", "The remaining notes are on the crystal's structure and ground state.", "At its size, the gap in r²SCAN+rVV10 is typically 20 to 40% too narrow, by our tests, and can be under half the real one."]}, "run_times": {"this_property": ["r²SCAN single point (8 atoms, 4×4×4 k-mesh): 18 s on 4 vCPUs (AMD EPYC).", "r²SCAN single point (8 atoms, 6×6×6 k-mesh): 21 s on 16 vCPUs (AMD EPYC).", "r²SCAN single point with band energies (8 atoms, 4×4×4 k-mesh, bands at 228 k-points): 18 s on 16 vCPUs (AMD EPYC).", "r²SCAN single point with band energies (8 atoms, 4×4×4 k-mesh, bands at 30 k-points): 26 s on 4 vCPUs (AMD EPYC).", "r²SCAN+SOC single point with band energies, 7 runs (8 atoms, 4×4×4 k-mesh): from 15 s (bands at 9 k-points) to 55 s (bands at 112 k-points) on 16 vCPUs (AMD EPYC), summing to 3.7 min.", "Gaussian-process model of a hybrid's correction to the bands, 3 runs: 1 to 2 s each on 4 vCPUs (AMD EPYC), summing to 4 s.", "HSE06+SOC single point with band energies, 2 runs (8 atoms, 3×3×3 k-mesh, light settings): 2.1 min (bands at 12 k-points) and 2.9 min (bands at 18 k-points) on 16 vCPUs (AMD EPYC).", "BoltzTraP2, band interpolation and Boltzmann transport (8 atoms, 6 bands, 408 irreducible k-points): 9 s on 4 vCPUs (AMD EPYC).", "BoltzTraP2, band interpolation and search for valleys (8 atoms, 6 bands, 408 irreducible k-points): 6 s on 4 vCPUs (AMD EPYC).", "Together these used 2.6 vCPU-hours."]}}